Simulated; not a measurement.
{"formula": "HfSe2", "space_group": "P-3m1", "property": "point defect", "of": {"defect": "N on Se's site"}, "method": {"name": "HSE06 supercell at one k-point, with the atoms relaxed from where r²SCAN+rVV10 left them after a search in PBEsol, and corrected for its size, with r²SCAN+rVV10's changes of energy in a larger supercell of 108 atoms", "program": "VASP 6.6.1, with our DFT code for the band gap and the permittivities, and pydefect 0.10.1 for the correction", "known_error": "Only two deep acceptors' levels were checked, which were 0.06 and 0.13 eV deeper than measured; those tests had no larger supercell and no relaxation in the hybrid."}, "notes": ["Charges from +1 to −1 were calculated, in a supercell of 54 atoms whose images lie 11.3 Å apart. There, at one mean-value k-point, away from Γ, VASP relaxed eleven defect structures with PBEsol, and then, with r²SCAN+rVV10, the best at each charge that the defect held. A relaxation stops, often at its first step in the second functional, once it is predicted to gain under 4 meV more in the first or 8 meV in the second, and that gain is counted. One that runs out of steps may have up to 50 meV left. The size correction (after Kumagai and Oba) uses a static permittivity of 6 to 44 by axis.", "Only the nearest neighbours are listed, so longer bonds may be left out.", "A shallow level's depth isn't the hybrid's own, since the model takes its mass and permittivity from the study in r²SCAN.", "The remaining notes are on the crystal's structure and ground state.", "With spin–orbit coupling a gap in r²SCAN+rVV10 is usually too narrow, so it needn't be nearer the real one than the gap without."], "caution": "Some of these results are doubtful; see the notes after them.", "structure": {"cell": {"a": 3.752, "c": 6.207}, "sites": [["Hf", "1a", 0, 0, 0], ["Se", "2d", "1/3", "2/3", 0.2511]], "relaxed_in": "r²SCAN+rVV10", "starting_structure": "a calculated one from the Materials Project"}, "values": {"host_band_gap_eV": 1.17, "stable_charges": [0, -1], "transition_levels": [{"charges": "0/-1", "above_valence_band_eV": 0.01, "below_conduction_band_eV": 1.16, "kind": "shallow acceptor"}]}, "ground_state": {"method": "r²SCAN+rVV10", "program": "our DFT code", "energy_above_hull_meV_per_atom": 0, "magnetic_order": "none"}, "notes_on_the_results": {"notes": ["VASP then relaxed the perfect cell and three of the defect's structures in HSE06, on the same lattice but without dispersion forces. The perfect cell's atoms moved by up to 0.01 Å, which gained 0.02 eV, and the defect's structures were given the same moves beforehand. The valence-band top is the perfect cell's highest level, moved by r²SCAN's step from its k-point to the true top. The gap of 1.17 eV is HSE06's by our DFT code on r²SCAN's structure, plus the 0.01 eV by which relaxing widened it at the cell's k-point. These values leave out spin–orbit coupling, which narrows the ground state's gap by 0.18 eV.", "With r²SCAN+rVV10, VASP also relaxed the states that are stable or nearly so in a larger supercell, of 108 atoms whose images lie 14.4 Å apart, and corrected them likewise. That changed their energies by −0.05 eV at −1. HSE06 wasn't run in that cell, and its energies at those charges are given the same changes.", "As the Fermi level rises through the gap, the defect's charge goes from 0 to −1. (0/−1) is shallow: no deeper state of its hole was found, and a hydrogen-like model with a calculated band mass of 0.56 free-electron masses binds it by roughly 0.014 eV. No positive state was found to be stable in the gap.", "Counting from the valence-band top, the study from r²SCAN+rVV10's energies, in HSE06's gap of 1.16 eV on r²SCAN's structure, has (0/−1) shallow, about 0.014 eV from the valence-band top by a hydrogen-like model.", "At a charge of −1, it has 3 Hf at 2.04 Å, where Se had 3 Hf at 2.66 Å, and lies 0.9 Å off the site.", "In HSE06 some of the charge is in a band at a charge of 0, so that state is left out.", "The defect's own relaxation in HSE06 gained 0.02 eV at +1 and 0.00 eV at −1.", "These further numbers aren't settled. A state at a charge of 0 isn't counted, since some of the charge is in a band. If it is counted, then by HSE06's own states, at +1, 0 and −1, (0/−1) lies 0.14 eV inside the valence band. The energy of so spread a hole depends on the cell. At its one k-point, the perfect crystal's highest filled level lies 0.25 eV below the valence-band top, and the hole gains up to 0.10 eV by exchange with itself.", "The remaining notes are on the crystal's structure and ground state.", "At its size, the gap in r²SCAN+rVV10 is typically 20 to 40% too narrow, by our tests, and can be under half the real one."]}, "run_times": {"this_property": ["Our DFT code, r²SCAN single point, 2 runs (3 atoms): 5 s (144 k-points) and 8 s (600 k-points) on 4 vCPUs (AMD EPYC).", "Our DFT code, r²SCAN single point with band energies, 4 runs (3 atoms): from 5 s (320 k-points, bands at 15 k-points) to 7 s (320 k-points, bands at 207 k-points) on 4 vCPUs (AMD EPYC), summing to 23 s.", "Our DFT code, HSE06 single point with band energies (3 atoms, 243 k-points, bands at 4 k-points): 40 s on 16 vCPUs (AMD EPYC).", "Our DFT code, r²SCAN DFPT Γ-point phonons, permittivity and Born charges with their ground state (3 atoms, 243 k-points, 1,125-point k-mesh for the density and further k-points of its own for the field's response): 58 s on 4 vCPUs (AMD EPYC).", "pydefect, finite-size charge corrections, 12 runs: 2 to 3 s each on 4 vCPUs, summing to 29 s.", "Its runs, timed or not, include those on the perfect crystal, and the semilocal search for the defect's structures."]}}